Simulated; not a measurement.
{"formula": "ZnS", "space_group": "P6_3mc", "property": "relaxed structure and ground state", "method": {"name": "r²SCAN0", "program": "dft", "in_general": "The crystal is relaxed with density functional theory in a plane-wave PAW code, using r²SCAN0, a hybrid of r²SCAN with a quarter of exact exchange, with spin. DFT starts from a learned potential's guess (PET-MAD or PET-OMat) where that lies near the starting structure, and from the starting structure too where the guess goes far. A few collinear magnetic orders are tried wherever a moment survives, and the relaxation keeps the starting symmetry unless such an order lowers it. All this is at 0 K, for perfectly ordered crystals, without zero-point energy, spin–orbit coupling, a Hubbard U or long-range dispersion forces. Here r²SCAN relaxes each crystal first and searches its magnetic orders. r²SCAN0 then relaxes it again on a coarser k-mesh, and its energy is corrected to the usual mesh by the change that r²SCAN shows between the two. In HSE06, where we tested it, that leaves an error of about 2 meV per atom in an insulator, and up to 20 in a metal. Where both functionals give a crystal no moments and a gap of over 0.15 eV, and r²SCAN shows that the coarser mesh displaces its structure, that is corrected in the same way."}, "values": {"volume_Å3_per_atom": 19.62, "density_g_per_cm3": 4.12, "formation_energy_eV_per_atom": -1.087, "band_gap_eV": 4.45, "least_direct_gap_eV": 4.45, "magnetic_order": "none"}, "structure": {"cell": {"a": 3.81, "c": 6.242}, "sites": [["Zn", "2b", "1/3", "2/3", 0], ["S", "2b", "1/3", "2/3", 0.3746]], "relaxed_in": "r²SCAN0", "starting_structure": "a measured one from the Crystallography Open Database", "before_relaxation": {"space_group": "P6_3mc", "cell": {"a": 3.823, "c": 6.261}, "sites": [["Zn", "2b", "1/3", "2/3", 0], ["S", "2b", "1/3", "2/3", 0.3748]]}}, "measured": ["Measured at an unlisted temperature: a = 3.823 Å and c = 6.261 Å (Kisi and Elcombe, Acta Crystallographica C, 1989; COD 1100044). The relaxed volume is 1.0% smaller. In the measured cell, the relaxed fractional coordinates put every atom within 0.01 Å of its measured place."], "notes_on_the_results": {"notes": ["Relaxed ZnS: space group P6_3mc, 4 atoms in the primitive cell, 19.62 Å³ per atom, 4.12 g/cm³", "Neighbours: Zn has 4 S at 2.34 Å [ZnS₄ tetrahedron]. S has 4 Zn at 2.34 Å. The shortest Zn–Zn distance is 3.81 Å.", "Formation energy: −1.087 eV per atom, from hcp Zn (space group P6_3/mmc) and orthorhombic S₈ (space group Fddd).", "Magnetism: no moments.", "r²SCAN had relaxed the crystal to 19.59 Å³ per atom.", "Band gap (r²SCAN0): 4.45 eV, direct, at Γ. On this structure r²SCAN's gap is 2.77 eV, and direct."]}, "run_times": {"this_calculation": ["r²SCAN single point, 4 runs (4 atoms): from 3 s to 9 s (both of those: 600 k-points) on 4 vCPUs (Intel Xeon), summing to 22 s.", "r²SCAN relaxation (4 atoms, 144 k-points, 4 steps): 5 s on 4 vCPUs (Intel Xeon 6975P-C).", "r²SCAN0 relaxation (4 atoms, 75 k-points, 3 steps): 41 s on 16 vCPUs (Intel Xeon).", "r²SCAN single point with band energies, 2 runs (4 atoms, 144 k-points): 3 s (bands at 3 k-points) and 12 s (bands at 88 k-points) on 4 vCPUs (Intel Xeon).", "r²SCAN0 single point (4 atoms, 144 k-points): 5 s on 16 vCPUs (Intel Xeon).", "Together these used 15 vCPU-minutes."]}}